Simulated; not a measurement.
{"formula": "Rb2OsBr6", "space_group": "I4/mmm", "property": "altermagnetism and spin splitting", "method": {"name": "r²SCAN+rVV10", "program": "dft", "known_error": "Its classing of a given order agreed with a second analysis for all 137 antiferromagnets in our tests, so it is as sure as the calculated order and structure."}, "notes": ["In the calculated order, spins are opposed in all of the Os–Os pairs at 7.24 Å and in none at 7.49 Å. The real crystal's pattern can be another.", "The values leave out spin–orbit coupling.", "The remaining notes are on the crystal's structure and ground state.", "The ground state's two gaps alone don't show whether spin–orbit coupling has inverted the bands.", "Without a U, the gap in r²SCAN+rVV10 of a compound with moments on an open d shell can be several times too narrow.", "With spin–orbit coupling a gap in r²SCAN+rVV10 is usually too narrow, unless the bands are inverted, so it needn't be nearer the real one than the gap without.", "The magnetic orders were compared without spin–orbit coupling, which is strong on Os, and can change which is lowest.", "r²SCAN+rVV10 can choose the wrong magnetic order, or give one to a crystal that really has none."], "caution": "The crystal's structure or ground state is in some doubt; see the notes after the results.", "values": {"is_altermagnet": false, "largest_spin_moment_within_a_sphere_μB": 1.25}, "structure": {"cell": {"a": 7.491, "c": 9.884}, "sites": [["Rb", "4d", 0, 0.5, 0.25], ["Os", "2a", 0, 0, 0], ["Br", "4e", 0, 0, 0.249], ["Br", "8h", 0.2368, 0.2368, 0]], "relaxed_in": "r²SCAN+rVV10", "starting_structure": "a calculated one, made by putting other elements into a structure from the Materials Project or the Crystallography Open Database and relaxing it with the learned potential PET-OMat"}, "ground_state": {"method": "r²SCAN+rVV10", "program": "dft", "energy_above_hull_meV_per_atom": 0, "magnetic_order": "antiferromagnetic"}, "notes_on_the_results": {"notes": ["It isn't an altermagnet, since a translation takes one spin's atoms to the other's, which makes the two spins' bands the same at every k-point. None of the orders that were searched is one.", "The remaining notes are on the crystal's structure and ground state.", "The crystal's relaxation began in space group Fm-3m with 9 atoms in the primitive cell, and didn't keep that symmetry.", "By the formula's charges, its Os has four 5d electrons, and in an octahedron spin–orbit coupling usually leaves such an ion with no moment (J = 0). So the real crystal may well have no moments on Os, and no order of them. In our tests K₂OsBr₆ and Ba₂YIrO₆ kept their moments even with the coupling, though both are really non-magnetic (Warzanowski et al., doi:10.1103/PhysRevB.108.125120, 2023; and Hammerath et al., arXiv:1707.06027, 2017)."]}}